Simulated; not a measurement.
{"step": "SiI2CH3* → CH3* + SiI2*", "face": "Mo₅Si₃(110)", "about": "Part of a network of reactions for the thermal atomic layer deposition of Mo5Si3 on itself. The slab was cut from the crystal at rev-vdW-DF2's lattice (a = 9.661, c = 4.905 Å), and is 6.8 Å thick, with its lowest 39% of atoms held and Si outermost. In rev-vdW-DF2 it had the lowest surface energy of 18 endings of 3 low-index faces that aren't polar, each in its smallest cell, at chemical potentials midway between those of the film's equilibria with its two neighbouring solids. In rev-vdW-DF2's tests of this slab with Cl, CO and an adatom, a finer k-mesh than the energies' moved an energy of adsorption by up to 0.01 eV (0.7%), a wider cell (where the site was the same) by 0.010 eV (0.5%), and more held layers by 0.11 eV (5.8%), where the percentages are of those energies' mean size.", "method": "Plane-wave PAW DFT in our DFT code. rev-vdW-DF2 made the structures and vibrations, from starts that learned potentials proposed, and r²SCAN+rVV10, optB88-vdW and RPBE are single points on those structures. optB88-vdW is close kin to rev-vdW-DF2, so their agreement shows little, and RPBE has no dispersion, so it binds large fragments too weakly. A star marks what is adsorbed. Each fragment is alone in its cell on a clean face, where a film that grows is crowded and rough. Energies are electronic, with no zero-point energy unless they say so. The slab is Mo30Si24, with its lowest 21 atoms held, in a cell of 1.01 nm² by 25 Å, with a dipole correction. Its k-mesh is 2×2 shifted for structures and 3×3 for energies, which are extrapolated from a Gaussian smearing of 0.2 eV. Each energy had a search for lower electronic states. rev-vdW-DF2's also tested for a magnet, and the other methods have spin only where it found one. Wavenumbers are with the slab held still, so by the reduced mass the stretch of a bond to one of its atoms is too low, by up to about half where that atom is much the lighter. Reactants and products are each at their lowest found, and apart, from runs that aren't among those timed here. Atoms count as bonded within 1.22 times the sum of their covalent radii plus 0.1 Å, and hollows of different stacking aren't told apart.", "search": "The learned potential PET-MAD began 18 scans and 40 guesses with the bonds half made, and refined the lowest, which it also tried at 24 other places. Another learned potential climbed from 32 copies of the lowest tops. DFT tried 3 of the lowest paths, and a lower one may exist. Moves between sites and conformers are taken to be faster than the step. One calculator jumped between all these structures, which is the likely cause of any warning on its trajectory's energy.", "known_errors": ["Against 15 barriers of small molecules on Ru, Rh, Ir and NiAl, derived from measurements (three are those of functionals that match molecular beams, one of them RPBE), the mean absolute error was 0.41 eV (46% of the mean size) in rev-vdW-DF2, 0.50 (55%) in r²SCAN+rVV10, 0.35 (39%) in optB88-vdW and 0.16 (18%) in RPBE. On average rev-vdW-DF2 put the 7 from the gas 0.56 eV (77%) too low, the 5 splittings on the surface 0.29 eV (31%) too low and the 3 recombinations 0.28 eV (22%) too high. In rev-vdW-DF2, 29 differences between them of over 0.2 eV (0.87 on average) were 58% off, and 86% had the right sign. So rev-vdW-DF2 missed our pass mark (0.2 eV and 25%, with differences under 50% off and 85% right in sign). RPBE met it. Trends between faces are barely tested. No measured case had a halogen, a precursor or a large ligand, or was on Mo or a silicide.", "A random 162 steps were searched again on PET-MAD alone, about three times as hard and from another seed. In rev-vdW-DF2 its top was over 0.1 eV lower (about 14% of a typical barrier) in 24, and that much higher in 11. Only 10 of the lower ones were converged saddles that lead to the products, and those were at most 0.5 eV lower.", "As a test of the program alone, VASP made r²SCAN+rVV10 single points on the same structures for 1099 steps of smaller fragments without spin. Its barriers differed from our DFT code's by a mean 0.004 eV (0.6% of their mean size), and by at most 0.03."], "outcome": "The top is a saddle that was converged on DFT's forces, with a negative curvature along its mode. DFT relaxations from its two sides gave the structures before and after it. Those could stop at 0.05 eV/Å, so either may be a shelf and no true minimum.", "top_above_the_reactants_eV": {"rev-vdW-DF2": 1.23, "r²SCAN+rVV10": 1.2, "optB88-vdW": 1.26, "RPBE": 1.09, "range": "0.17 eV, 14% of their mean size (0.06 eV without RPBE)"}, "reaction_energy_eV": {"rev-vdW-DF2": -0.22, "r²SCAN+rVV10": -0.27, "optB88-vdW": -0.21, "RPBE": -0.18, "range": "0.09 eV, 41% of their mean size (0.06 eV without RPBE)", "signs": "agree"}, "rates": {"about": "By transition-state theory, at kT/h over the highest in free energy of the top and the two sides, with no tunnelling, diffusion or count of equivalent paths. Where two fragments meet, a constant is per site, and is to be multiplied by both coverages. The adsorbate's atoms vibrate harmonically on a rigid slab, with imaginary modes and those under 50 cm⁻¹ raised to that, which understates the entropy of what is loosely bound.", "°C": [200, 300, 400], "forward": {"rev-vdW-DF2_zero_point_change_to_the_top_eV": -0.05, "rev-vdW-DF2_prefactor_over_the_top_at_300_°C_per_s": "4.5e+12", "log10_rate_constant_per_s": {"rev-vdW-DF2": [0.0, 2.2, 3.8], "r²SCAN+rVV10": [0.4, 2.5, 4.1], "optB88-vdW": [-0.3, 2.0, 3.6], "RPBE": [1.5, 3.5, 4.8], "range": [1.8, 1.5, 1.2], "range_without_RPBE": [0.7, 0.5, 0.5]}}, "backward": {"rev-vdW-DF2_zero_point_change_to_the_top_eV": -0.01, "rev-vdW-DF2_prefactor_over_the_top_at_300_°C_per_s": "8.9e+12", "log10_rate_constant_per_s": {"rev-vdW-DF2": [-2.4, 0.3, 2.2], "r²SCAN+rVV10": [-2.6, 0.1, 2.1], "optB88-vdW": [-2.6, 0.1, 2.1], "RPBE": [-0.5, 1.8, 3.5], "range": [2.1, 1.7, 1.4], "range_without_RPBE": [0.2, 0.2, 0.1]}}}, "in_rev-vdW-DF2": {"apart": {"SiI2CH3*": "Si to 1 Mo and 1 Si; I to 1 Mo", "CH3*": "C to 2 Mo; H to 1 Mo", "SiI2*": "Si to 2 Mo"}, "along_the_path": {"before": {"eV_against_the_top_on_the_structures_mesh": -1.22, "parting_C1–Si5_Å": 1.89, "bonded": "Si to 1 Mo and 1 Si; I to 1 Mo"}, "top": {"eV_against_the_top_on_the_structures_mesh": 0.0, "parting_C1–Si5_Å": 2.2, "bonded": "C to 1 Si; Si to 1 Mo and 1 Si"}, "after": {"eV_against_the_top_on_the_structures_mesh": -1.57, "parting_C1–Si5_Å": 4.01, "bonded": "C to 1 Si; Si to 2 Mo"}}, "at_the_top": {"bonds_to_the_slab_Å": {"C1–Si(s)": [2.22], "Si5–Mo(s)": [2.47], "Si5–Si(s)": [2.59]}, "own_bonds_Å": {"C1–H2": 1.1, "C1–H3": 1.1, "C1–H4": 1.11, "C1–Si5": 2.2, "Si5–I6": 2.54, "Si5–I7": 2.54}, "bader_charge_e": -0.43, "bader_charges_e": {"C1": -0.73, "H2": 0.05, "H3": 0.05, "H4": 0.08, "Si5": 0.98, "I6": -0.43, "I7": -0.43}, "work_function_eV": {"clean": 4.92, "with_it": 4.91}, "d_band_centre_of_the_bonded_atoms_when_clean_eV": -0.32, "largest_move_of_a_slab_atom_Å": 0.12, "wavenumbers_cm-1": "272i 19 31 35 57 61 105 190 209 249 304 337 380 569 708 1190 1347 1360 2880 2934 3047", "structure_Å": "C1 0.00 0.00 2.25; H2 0.40 1.02 2.09; H3 0.80 -0.69 2.55; H4 -0.66 0.15 3.13; Si5 -1.84 -0.97 1.54; I6 -1.28 -3.14 2.72; I7 -3.54 0.12 3.08; Si(s) 0.13 -0.21 0.05; Mo(s) -2.18 -0.84 -0.90"}}, "run_times": ["a search for a fragment's poses with the learned potential PET-MAD (61 atoms): 540 s on 16 vCPUs (Intel Xeon).", "a search for a step's saddles with the learned potential PET-MAD (61 atoms): 1,930 s on 16 vCPUs (Intel Xeon).", "rev-vdW-DF2 search for a saddle and its ends in our DFT code, with the learned potential PET-MAD choosing the steps, 2 runs (61 atoms): 741 to 1,013 s each on 16 vCPUs (Intel Xeon).", "rev-vdW-DF2 relaxation of a slab in our DFT code (54 atoms): 20 s on 16 vCPUs (AMD EPYC).", "rev-vdW-DF2 single point on a slab in our DFT code, with a search for lower electronic states, 3 runs (54 to 61 atoms): 17 to 177 s each on 16 vCPUs (AMD EPYC, Intel Xeon).", "r²SCAN+rVV10 single point on a slab in our DFT code, with a search for lower electronic states, 2 runs (54 to 61 atoms): 51 to 411 s each on 16 vCPUs (AMD EPYC, Intel Xeon).", "optB88-vdW single point on a slab in our DFT code, with a search for lower electronic states, 2 runs (54 to 61 atoms): 36 to 41 s each on 16 vCPUs (AMD EPYC, Intel Xeon).", "RPBE single point on a slab in our DFT code, with a search for lower electronic states, 2 runs (54 to 61 atoms): 34 to 41 s each on 16 vCPUs (AMD EPYC, Intel Xeon).", "searches for saddles and their ends with a learned potential, and not DFT (61 atoms): 8 s on one shared H100.", "rev-vdW-DF2 force constants of an adsorbate by finite differences in our DFT code, 2 runs (61 atoms): 271 to 499 s each on 16 vCPUs (Intel Xeon)."]}